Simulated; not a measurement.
{"formula": "HfMn4B2", "space_group": "Cmmm", "property": "magnetic moments under pressure", "method": {"name": "r²SCAN, from cells of slightly less and more volume with the shape and atoms relaxed, at 0 K", "program": "dft", "known_error": "In our tests of r²SCAN on three strongly magnetic metals, the net moment's fall with pressure was within 12% of the measured one in two of them, but three times too small in YFe₂, and in 29 crystals whose d ln m/d ln V was 1 or more, another meta-GGA found no magnetic order in half, and typically differed by a factor of two in the rest."}, "notes": ["r²SCAN can give V, Cr or Mn moments that are too large, or that the real metal lacks, and may then make it far too soft. In one test, on ten metals in which a third or more of the atoms were of those elements and had at least 1 μB, three bulk moduli were 24 to 43% below the measured ones, and the rest within 18%.", "The values leave out spin–orbit coupling.", "The remaining notes are on the crystal's structure and ground state.", "r²SCAN can give a metal moments that are too large, or that the real one lacks, and can choose the wrong order."], "structure": {"cell": {"a": 3.371, "b": 13.238, "c": 3.582}, "sites": [["Hf", "2a", 0, 0, 0], ["Mn", "4i", 0, 0.3265, 0], ["Mn", "4j", 0, 0.1758, 0.5], ["B", "4j", 0, 0.4328, 0.5]], "relaxed_in": "r²SCAN", "starting_structure": "a calculated one from the Alexandria database"}, "values": {"log_moment_slope_with_log_volume": 1.55, "hydrostatic_bulk_modulus_GPa": 155}, "ground_state": {"method": "r²SCAN", "program": "dft", "energy_above_hull_meV_per_atom": 108, "magnetic_order": "antiferromagnetic"}, "notes_on_the_results": {"notes": ["With 2% less and more volume (steps of 0.02 in ln V), and the shape and atoms relaxed, in the same magnetic order, the pressure changes by +3.25 and −2.96 GPa, which is a bulk modulus of 155 GPa. Each 1% of volume changes a by 0.30%, b by 0.30% and c by 0.40%.", "The integral of the spin density's size, which is 1.68 μB per atom, changes by −3.13% when squeezed and by +3.05% when stretched, so d ln m/d ln V is 1.55."]}, "run_times": {"this_property": ["r²SCAN relaxation in a fixed cell, 8 runs (14 atoms, 576 k-points, spin-polarised): from 55 s (2 steps) to 1.7 min (4 steps) on 16 vCPUs (Intel Xeon), summing to 9.5 min."]}}